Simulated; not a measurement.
{"formula": "GaSb", "space_group": "F-43m", "property": "the electronic and static permittivities, Born charges and optical vibrations at Γ", "method": {"name": "the dielectric response, starting from the crystal as relaxed in revPBE+D3", "program": "our DFT code", "as_run": ["Our DFT code calculated the response to a field and the vibrations at Γ by perturbation theory in revPBE+D3, for the relaxed crystal. The k-mesh may be coarse for the vibrations. It wasn't refined further, since a small error in their forces would change the static permittivity by under 4%."], "in_general": "Perturbation theory gives the electronic permittivity and, except in most magnets, the Born charges. Where it can't take the ground state's functional, another stands in. Harmonic vibrations give the ions' part. Against measurements, r²SCAN's electronic permittivity was typically 5% off (HSE06's 2%), at worst 31% high or 66% low, and the top frequency 3%. Across 120 crystals, r²SCAN's static permittivity was typically 4% off below 20, and 21% above. Our DFT code gives the electrons' response and force constants. A repeat uses VASP. Our own scripts take slopes where runs give only forces or Berry phases, impose symmetry and sum rules, find the modes, and apply Gonze and Lee's formulas.", "caveats": ["In our tests r²SCAN's ε∞ was 7% above measurement in GaAs, but 29% in Cu₂O, whose band edge has d states."]}, "notes": ["Our DFT code calculated the response to a field and the vibrations at Γ by perturbation theory in revPBE+D3, for the relaxed crystal. The k-mesh may be coarse for the vibrations. It wasn't refined further, since a small error in their forces would change the static permittivity by under 4%."], "caution": "Some of these results are doubtful; see the notes after them.", "structure": {"cell": {"a": 6.102}, "sites": [["Ga", "4a", 0, 0, 0], ["Sb", "4c", 0.25, 0.25, 0.25]], "relaxed_in": "revPBE+D3", "starting_structure": "a calculated one from the Materials Project"}, "values": {"electronic_permittivity": null, "static_permittivity": null, "refractive_index": null, "birefringence": null, "lowest_optical_vibration_at_Γ_in_cm⁻¹": null, "highest_vibration_at_Γ_without_the_longitudinal_shift_in_cm⁻¹": null, "highest_vibration_at_Γ_with_the_longitudinal_shift_in_cm⁻¹": null}, "notes_on_the_results": {"notes": ["This tool's values are printed only as calculated, and are too unsure to count as results. In revPBE+D3 the least direct gap is only 0.16 eV, which is under the limit that we set for relying on the response to a field.", "Electronic permittivity ε∞, with the ions held: 18.43. Well below the gap and above the vibrations, the mean gives a refractive index of 4.293. In revPBE+D3, whose gaps are usually too narrow, the least direct gap is only 0.16 eV, so the index and the figures that follow from it may be too large. In our tests r²SCAN's ε∞ was 7% above measurement in GaAs, but 29% in Cu₂O, whose band edge has d states.", "Born charges in e, as means over directions: Ga +1.70, Sb −1.70.", "Static permittivity, with the ions free and the cell held: 19.5. The ions' part comes from the vibration at 227 cm⁻¹, whose kinetic energy is 64% Ga and 36% Sb.", "Optical vibrations at Γ, without the longitudinal shift, in cm⁻¹: 227* (×3). Those marked * are infrared-active. With the field that a long polar wave brings, the highest frequency in any direction is 234 cm⁻¹."], "on_the_method": {"caveats": ["This tool's values are printed only as calculated, and are too unsure to count as results.", "In revPBE+D3, whose gaps are usually too narrow, the least direct gap is only 0.16 eV, so the index and the figures that follow from it may be too large."]}}, "run_times": {"this_calculation": ["Our DFT code, revPBE+D3 DFPT Γ-point phonons, permittivity and Born charges with their ground state (2 atoms, 9×9×9 k-mesh, 12×12×12 non-uniform k-mesh for the field's response in a reduced basis): 34 s on 4 vCPUs (Intel Xeon)."]}}